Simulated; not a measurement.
{"material": "amorphous TiZnO₃ on GaN", "family": "amorphous insulators on GaN and silicon carbide", "design": {"channel": "GaN", "host": "Ti", "guest": "Zn", "share": 0.5, "nitrogen": 0}, "what": "one periodic stack of amorphous TiZnO₃ and GaN(0001), with two interfaces", "formula": "Ga120Ti24Zn24H18N120O81", "method": "Quenched from the melt with the learned potential PET-MAD, and partly relaxed in r²SCAN with the channel's inner planes held. The barriers use this stack's line-up, HSE06 edges for the channel, and dielectric-dependent PBE0 edges for the vibrating glass. The channel is two mirrored halves, whose backs are capped with hydrogen and face each other across a gap.", "check_against_measurements": {"summary": "Barriers for holes were compared with 18 photoemission values from three groups, mostly of simple oxides on GaN. A change of insulator within one group's values was 0.63 eV off, against 1.03 eV for predicting no change, but among the metal oxides alone it was hardly better than predicting no change. Barriers for electrons failed the same check (1.6 eV off, no better than no change), and oxynitrides, the interface's own dipole and the other properties are unchecked.", "properties": {"barrier for holes": {"bar": "missed, with an error in a change of 0.63 eV, where 0.5 was allowed and predicting no change gives 1.03", "least_change_taken_as_resolved": "0.65 eV"}}, "failed": {"barrier for electrons": "an error in a change of 1.63 eV, against a bar of 0.50 and 1.60 for predicting no change"}}, "known_limit": "Against 12 measured cases on GaN and SiC, ten of this method's conduction edges were within about 0.8 eV, as often high as low. MgO's was about 3 eV too low, and that of an oxide of Al and Ti 1.5 eV too high. So a change in the barrier for electrons between insulators was no better than predicting none.", "caveats": ["By our own rule, a cell is partly crystallised if its cations' strongest Bragg peak is over half a perfect crystal's. Glassy ones have 0.15 to 0.4 of it, and some lie between.", "The hybrid's gaps of these glasses can miss those of real films by about 2 eV either way. Silica's is 9.9 eV against a measured 8.9 (Afanas'ev and Stesmans, 2000), and MgO's barriers on GaN are 2.3 eV for holes and 0.1 for electrons, against a measured 1.2 and 2.8 (Supardan and colleagues, 2019)."], "against_photoemission": "This very pair wasn't compared. In the check's TiO₂ on GaN, the insulator's conduction edge over the channel's valence edge is 0.53 eV above one group's measured value, and the barrier for holes is 0.34 eV above one group's measured value. In the check's ZnO on GaN, the barrier for holes is 0.71 eV below one group's measured value. This design may miss by another amount.", "quench_ps": 15.3, "partly_crystallised": false, "strongest_bragg_peak_of_the_cations": 0.25, "barriers_ev": {"electrons": 1.059, "holes": 0.666}, "r2scan_gap_at_one_k_point_ev": 2.363, "largest_force_left_ev_angstrom": 0.041, "structure_from_learned_potential": {"lattice_angstrom": [[9.567, 5.524, 0.0], [-9.567, 5.524, 0.0], [0.0, 0.0, 46.314]], "sites_fractional": [["Ga", 0.9963, 0.5051, 0.6054], ["Ga", 0.1652, 0.8364, 0.6072], ["Ga", 0.9984, 0.0066, 0.6068], ["Ga", 0.1655, 0.3376, 0.6024], ["Ga", 0.3303, 0.6674, 0.6028], ["Ga", 0.3257, 0.1705, 0.6053], ["Ga", 0.4998, 0.5023, 0.6058], ["Ga", 0.6625, 0.8353, 0.6064], ["Ga", 0.4917, 0.9973, 0.6076], ["Ga", 0.6631, 0.3358, 0.605], ["Ga", 0.8351, 0.6711, 0.6051], ["Ga", 0.8288, 0.1686, 0.6052], ["N", 0.1643, 0.6707, 0.5915], ["N", 0.3297, 0.0038, 0.593], ["N", 0.161, 0.168, 0.5907], ["N", 0.3352, 0.5028, 0.5907], ["N", 0.4986, 0.8365, 0.5917], ["N", 0.4947, 0.3336, 0.5916], ["N", 0.6672, 0.6715, 0.5924], ["N", 0.8296, 0.0006, 0.5926], ["N", 0.6583, 0.165, 0.5928], ["N", 0.8302, 0.5018, 0.5912], ["N", 0.0005, 0.8402, 0.5928], ["N", 0.9961, 0.3373, 0.5919], ["Ga", 0.166, 0.6674, 0.5495], ["Ga", 0.333, 0.0003, 0.5504], ["Ga", 0.1659, 0.166, 0.5491], ["Ga", 0.3345, 0.5004, 0.549], ["Ga", 0.5007, 0.8346, 0.5497], ["Ga", 0.4992, 0.3333, 0.5497], ["Ga", 0.6668, 0.6675, 0.55], ["Ga", 0.8331, 0.9997, 0.5501], ["Ga", 0.6648, 0.1659, 0.5502], ["Ga", 0.833, 0.5001, 0.5494], ["Ga", 0.0006, 0.8347, 0.5503], ["Ga", 0.999, 0.3339, 0.5495], ["N", 0.0, 0.5, 0.5359], ["N", 0.1667, 0.8333, 0.5359], ["N", 0.0, 0.0, 0.5359], ["N", 0.1667, 0.3333, 0.5359], ["N", 0.3333, 0.6667, 0.5359], ["N", 0.3333, 0.1667, 0.5359], ["N", 0.5, 0.5, 0.5359], ["N", 0.6667, 0.8333, 0.5359], ["N", 0.5, 0.0, 0.5359], ["N", 0.6667, 0.3333, 0.5359], ["N", 0.8333, 0.6667, 0.5359], ["N", 0.8333, 0.1667, 0.5359], ["Ga", 0.0, 0.5, 0.4937], ["Ga", 0.1667, 0.8333, 0.4937], ["Ga", 0.0, 0.0, 0.4937], ["Ga", 0.1667, 0.3333, 0.4937], ["Ga", 0.3333, 0.6667, 0.4937], ["Ga", 0.3333, 0.1667, 0.4937], ["Ga", 0.5, 0.5, 0.4937], ["Ga", 0.6667, 0.8333, 0.4937], ["Ga", 0.5, 0.0, 0.4937], ["Ga", 0.6667, 0.3333, 0.4937], ["Ga", 0.8333, 0.6667, 0.4937], ["Ga", 0.8333, 0.1667, 0.4937], ["N", 0.1667, 0.6667, 0.4798], ["N", 0.3333, 1.0, 0.4798], ["N", 0.1667, 0.1667, 0.4798], ["N", 0.3333, 0.5, 0.4798], ["N", 0.5, 0.8333, 0.4798], ["N", 0.5, 0.3333, 0.4798], ["N", 0.6667, 0.6667, 0.4798], ["N", 0.8333, 1.0, 0.4798], ["N", 0.6667, 0.1667, 0.4798], ["N", 0.8333, 0.5, 0.4798], ["N", 0.0, 0.8333, 0.4798], ["N", 1.0, 0.3333, 0.4798], ["Ga", 0.1667, 0.6667, 0.4376], ["Ga", 0.3333, 1.0, 0.4376], ["Ga", 0.1667, 0.1667, 0.4376], ["Ga", 0.3333, 0.5, 0.4376], ["Ga", 0.5, 0.8333, 0.4376], ["Ga", 0.5, 0.3333, 0.4376], ["Ga", 0.6667, 0.6667, 0.4376], ["Ga", 0.8333, 1.0, 0.4376], ["Ga", 0.6667, 0.1667, 0.4376], ["Ga", 0.8333, 0.5, 0.4376], ["Ga", 0.0, 0.8333, 0.4376], ["Ga", 1.0, 0.3333, 0.4376], ["N", 0.0, 0.5, 0.4238], ["N", 0.1667, 0.8333, 0.4238], ["N", 0.0, 0.0, 0.4238], ["N", 0.1667, 0.3333, 0.4238], ["N", 0.3333, 0.6667, 0.4238], ["N", 0.3333, 0.1667, 0.4238], ["N", 0.5, 0.5, 0.4238], ["N", 0.6667, 0.8333, 0.4238], ["N", 0.5, 0.0, 0.4238], ["N", 0.6667, 0.3333, 0.4238], ["N", 0.8333, 0.6667, 0.4238], ["N", 0.8333, 0.1667, 0.4238], ["Ga", 0.0, 0.5, 0.3815], ["Ga", 0.1667, 0.8333, 0.3815], ["Ga", 0.0, 0.0, 0.3815], ["Ga", 0.1667, 0.3333, 0.3815], ["Ga", 0.3333, 0.6667, 0.3815], ["Ga", 0.3333, 0.1667, 0.3815], ["Ga", 0.5, 0.5, 0.3815], ["Ga", 0.6667, 0.8333, 0.3815], ["Ga", 0.5, 0.0, 0.3815], ["Ga", 0.6667, 0.3333, 0.3815], ["Ga", 0.8333, 0.6667, 0.3815], ["Ga", 0.8333, 0.1667, 0.3815], ["N", 0.1667, 0.6667, 0.3677], ["N", 0.3333, 1.0, 0.3677], ["N", 0.1667, 0.1667, 0.3677], ["N", 0.3333, 0.5, 0.3677], ["N", 0.5, 0.8333, 0.3677], ["N", 0.5, 0.3333, 0.3677], ["N", 0.6667, 0.6667, 0.3677], ["N", 0.8333, 1.0, 0.3677], ["N", 0.6667, 0.1667, 0.3677], ["N", 0.8333, 0.5, 0.3677], ["N", 0.0, 0.8333, 0.3677], ["N", 1.0, 0.3333, 0.3677], ["H", 0.3333, 1.0, 0.3457], ["H", 0.1667, 0.1667, 0.3457], ["H", 0.3333, 0.5, 0.3457], ["H", 0.5, 0.8333, 0.3457], ["H", 0.6667, 0.6667, 0.3457], ["H", 0.6667, 0.1667, 0.3457], ["H", 0.8333, 0.5, 0.3457], ["H", 0.0, 0.8333, 0.3457], ["H", 1.0, 0.3333, 0.3457], ["Ga", 0.0019, 0.5003, 0.0011], ["Ga", 0.1702, 0.8351, 0.9996], ["Ga", 0.0024, 0.0004, 0.0008], ["Ga", 0.169, 0.336, 0.0018], ["Ga", 0.3352, 0.6678, 0.0014], ["Ga", 0.3382, 0.1675, 0.001], ["Ga", 0.5047, 0.5008, 0.9999], ["Ga", 0.6681, 0.8328, 0.0001], ["Ga", 0.5068, 0.0037, 0.997], ["Ga", 0.6743, 0.3361, 0.9989], ["Ga", 0.8383, 0.6717, 0.9991], ["Ga", 0.8372, 0.1694, 0.0006], ["N", 0.1692, 0.6673, 0.0142], ["N", 0.3388, 0.0005, 0.0129], ["N", 0.17, 0.167, 0.0144], ["N", 0.3386, 0.5023, 0.014], ["N", 0.5023, 0.8363, 0.0132], ["N", 0.5058, 0.3355, 0.0131], ["N", 0.6696, 0.6681, 0.014], ["N", 0.8345, 0.999, 0.0135], ["N", 0.669, 0.169, 0.0139], ["N", 0.8365, 0.5038, 0.0135], ["N", 0.0045, 0.8353, 0.0139], ["N", 0.003, 0.3354, 0.0148], ["Ga", 0.1669, 0.6668, 0.0562], ["Ga", 0.3346, 0.9997, 0.0555], ["Ga", 0.1671, 0.1664, 0.0563], ["Ga", 0.3345, 0.5004, 0.0563], ["Ga", 0.5006, 0.8347, 0.0557], ["Ga", 0.5013, 0.3339, 0.0557], ["Ga", 0.6673, 0.667, 0.0559], ["Ga", 0.8334, 0.9998, 0.0559], ["Ga", 0.6664, 0.1668, 0.0556], ["Ga", 0.8333, 0.5004, 0.0558], ["Ga", 0.0006, 0.8332, 0.0559], ["Ga", 0.0001, 0.3335, 0.0565], ["N", 0.0, 0.5, 0.0699], ["N", 0.1667, 0.8333, 0.0699], ["N", 0.0, 0.0, 0.0699], ["N", 0.1667, 0.3333, 0.0699], ["N", 0.3333, 0.6667, 0.0699], ["N", 0.3333, 0.1667, 0.0699], ["N", 0.5, 0.5, 0.0699], ["N", 0.6667, 0.8333, 0.0699], ["N", 0.5, 0.0, 0.0699], ["N", 0.6667, 0.3333, 0.0699], ["N", 0.8333, 0.6667, 0.0699], ["N", 0.8333, 0.1667, 0.0699], ["Ga", 0.0, 0.5, 0.1122], ["Ga", 0.1667, 0.8333, 0.1122], ["Ga", 0.0, 0.0, 0.1122], ["Ga", 0.1667, 0.3333, 0.1122], ["Ga", 0.3333, 0.6667, 0.1122], ["Ga", 0.3333, 0.1667, 0.1122], ["Ga", 0.5, 0.5, 0.1122], ["Ga", 0.6667, 0.8333, 0.1122], ["Ga", 0.5, 0.0, 0.1122], ["Ga", 0.6667, 0.3333, 0.1122], ["Ga", 0.8333, 0.6667, 0.1122], ["Ga", 0.8333, 0.1667, 0.1122], ["N", 0.1667, 0.6667, 0.126], ["N", 0.3333, 1.0, 0.126], ["N", 0.1667, 0.1667, 0.126], ["N", 0.3333, 0.5, 0.126], ["N", 0.5, 0.8333, 0.126], ["N", 0.5, 0.3333, 0.126], ["N", 0.6667, 0.6667, 0.126], ["N", 0.8333, 1.0, 0.126], ["N", 0.6667, 0.1667, 0.126], ["N", 0.8333, 0.5, 0.126], ["N", 0.0, 0.8333, 0.126], ["N", 1.0, 0.3333, 0.126], ["Ga", 0.1667, 0.6667, 0.1682], ["Ga", 0.3333, 1.0, 0.1682], ["Ga", 0.1667, 0.1667, 0.1682], ["Ga", 0.3333, 0.5, 0.1682], ["Ga", 0.5, 0.8333, 0.1682], ["Ga", 0.5, 0.3333, 0.1682], ["Ga", 0.6667, 0.6667, 0.1682], ["Ga", 0.8333, 1.0, 0.1682], ["Ga", 0.6667, 0.1667, 0.1682], ["Ga", 0.8333, 0.5, 0.1682], ["Ga", 0.0, 0.8333, 0.1682], ["Ga", 1.0, 0.3333, 0.1682], ["N", 0.0, 0.5, 0.1821], ["N", 0.1667, 0.8333, 0.1821], ["N", 0.0, 0.0, 0.1821], ["N", 0.1667, 0.3333, 0.1821], ["N", 0.3333, 0.6667, 0.1821], ["N", 0.3333, 0.1667, 0.1821], ["N", 0.5, 0.5, 0.1821], ["N", 0.6667, 0.8333, 0.1821], ["N", 0.5, 0.0, 0.1821], ["N", 0.6667, 0.3333, 0.1821], ["N", 0.8333, 0.6667, 0.1821], ["N", 0.8333, 0.1667, 0.1821], ["Ga", 0.0, 0.5, 0.2243], ["Ga", 0.1667, 0.8333, 0.2243], ["Ga", 0.0, 0.0, 0.2243], ["Ga", 0.1667, 0.3333, 0.2243], ["Ga", 0.3333, 0.6667, 0.2243], ["Ga", 0.3333, 0.1667, 0.2243], ["Ga", 0.5, 0.5, 0.2243], ["Ga", 0.6667, 0.8333, 0.2243], ["Ga", 0.5, 0.0, 0.2243], ["Ga", 0.6667, 0.3333, 0.2243], ["Ga", 0.8333, 0.6667, 0.2243], ["Ga", 0.8333, 0.1667, 0.2243], ["N", 0.1667, 0.6667, 0.2381], ["N", 0.3333, 1.0, 0.2381], ["N", 0.1667, 0.1667, 0.2381], ["N", 0.3333, 0.5, 0.2381], ["N", 0.5, 0.8333, 0.2381], ["N", 0.5, 0.3333, 0.2381], ["N", 0.6667, 0.6667, 0.2381], ["N", 0.8333, 1.0, 0.2381], ["N", 0.6667, 0.1667, 0.2381], ["N", 0.8333, 0.5, 0.2381], ["N", 0.0, 0.8333, 0.2381], ["N", 1.0, 0.3333, 0.2381], ["H", 0.3333, 1.0, 0.2602], ["H", 0.1667, 0.1667, 0.2602], ["H", 0.3333, 0.5, 0.2602], ["H", 0.5, 0.8333, 0.2602], ["H", 0.6667, 0.6667, 0.2602], ["H", 0.6667, 0.1667, 0.2602], ["H", 0.8333, 0.5, 0.2602], ["H", 0.0, 0.8333, 0.2602], ["H", 1.0, 0.3333, 0.2602], ["Ti", 0.4922, 0.6612, 0.944], ["Ti", 0.5417, 0.7404, 0.7745], ["O", 0.3173, 0.994, 0.7613], ["O", 0.6395, 0.7933, 0.7371], ["O", 0.128, 0.6492, 0.9077], ["O", 0.0825, 0.1214, 0.7057], ["O", 0.5472, 0.1105, 0.7966], ["O", 0.3511, 0.1788, 0.8159], ["O", 0.9967, 0.7023, 0.8554], ["O", 0.215, 0.0414, 0.8624], ["Ti", 0.5986, 0.3971, 0.8758], ["Zn", 0.1663, 0.8619, 0.8442], ["O", 0.8984, 0.6656, 0.7976], ["Zn", 0.5116, 0.1759, 0.9422], ["O", 0.4203, 0.6678, 0.6944], ["O", 0.6903, 0.7151, 0.7886], ["Zn", 0.6952, 0.5166, 0.9412], ["O", 0.5324, 0.0245, 0.9572], ["O", 0.2797, 0.2286, 0.7497], ["O", 0.1823, 0.2059, 0.91], ["O", 0.643, 0.6322, 0.692], ["Ti", 0.8871, 0.0696, 0.7388], ["O", 0.9241, 0.3936, 0.8466], ["O", 0.2276, 0.4856, 0.7335], ["O", 0.6106, 0.2562, 0.8516], ["O", 0.1364, 0.8465, 0.7004], ["O", 0.0716, 0.0056, 0.8085], ["Zn", 0.4442, 0.5189, 0.6813], ["O", 0.7087, 0.5312, 0.8474], ["O", 0.6457, 0.8239, 0.9592], ["O", 0.0108, 0.5039, 0.9607], ["Ti", 0.744, 0.7194, 0.7225], ["O", 0.1356, 0.6414, 0.7466], ["O", 0.3699, 0.0993, 0.6939], ["Zn", 0.1512, 0.4907, 0.6636], ["O", 0.5901, 0.3897, 0.6954], ["O", 0.5361, 0.4302, 0.8022], ["Ti", 0.403, 0.9253, 0.7867], ["O", 0.7465, 0.2729, 0.6957], ["O", 0.5432, 0.8597, 0.8012], ["O", 0.736, 0.5673, 0.7449], ["O", 0.3366, 0.1713, 0.9604], ["Zn", 0.3721, 0.5292, 0.8768], ["O", 0.5101, 0.2527, 0.9056], ["O", 0.429, 0.3819, 0.867], ["O", 0.814, 0.1652, 0.6441], ["O", 0.0044, 0.0439, 0.647], ["Zn", 0.3286, 0.1904, 0.8893], ["O", 0.7346, 0.0691, 0.7544], ["O", 0.1771, 0.3244, 0.9625], ["Ti", 0.4707, 0.7963, 0.6644], ["O", 0.4018, 0.5652, 0.7831], ["O", 0.0092, 0.5304, 0.6451], ["O", 0.1574, 0.832, 0.6473], ["Ti", 0.169, 0.1362, 0.836], ["O", 0.4684, 0.6251, 0.8402], ["Zn", 0.5838, 0.9381, 0.7267], ["Zn", 0.4047, 0.1553, 0.7343], ["O", 0.0557, 0.4653, 0.7956], ["Zn", 0.0559, 0.9413, 0.7195], ["Ti", 0.8346, 0.6901, 0.8675], ["Ti", 0.1946, 0.2944, 0.7266], ["O", 0.3019, 0.3396, 0.6925], ["O", 0.5953, 0.2659, 0.7436], ["Ti", 0.8528, 0.9769, 0.8757], ["O", 0.8162, 0.0154, 0.9107], ["O", 0.3306, 0.6588, 0.9597], ["O", 0.2846, 0.8612, 0.8151], ["Ti", 0.2988, 0.9282, 0.6793], ["Zn", 0.8907, 0.8459, 0.7988], ["O", 0.52, 0.5217, 0.9592], ["Zn", 0.7167, 0.2283, 0.769], ["Zn", 0.4804, 0.2464, 0.6666], ["O", 0.182, 0.3487, 0.642], ["O", 0.8425, 0.1764, 0.9618], ["O", 0.2236, 0.3279, 0.8221], ["Zn", 0.8291, 0.9267, 0.6689], ["O", 0.8341, 0.686, 0.9598], ["O", 0.6549, 0.3558, 0.6443], ["Ti", 0.4076, 0.4771, 0.8158], ["Ti", 0.6955, 0.5241, 0.6652], ["O", 0.4217, 0.8818, 0.6993], ["O", 0.0235, 0.2472, 0.7493], ["Zn", 0.056, 0.2688, 0.8932], ["Ti", 0.1619, 0.6604, 0.9442], ["Ti", 0.1612, 0.205, 0.6656], ["O", 0.7983, 0.8208, 0.8457], ["O", 0.0193, 0.1283, 0.8602], ["Ti", 0.7296, 0.3954, 0.7199], ["O", 0.3003, 0.1801, 0.6454], ["O", 0.4819, 0.6525, 0.9071], ["Ti", 0.1788, 0.1777, 0.9478], ["O", 0.8526, 0.6656, 0.645], ["O", 0.1744, 0.4468, 0.8724], ["Zn", 0.7005, 0.0149, 0.9418], ["O", 0.7958, 0.0417, 0.7005], ["O", 0.8892, 0.8343, 0.8959], ["O", 0.0208, 0.0106, 0.9603], ["O", 0.4174, 0.8044, 0.7535], ["Zn", 0.0943, 0.3949, 0.8319], ["O", 0.0403, 0.3156, 0.6867], ["O", 0.7221, 0.0147, 0.857], ["O", 0.4455, 0.948, 0.6471], ["Zn", 0.0248, 0.5, 0.8818], ["Ti", 0.2779, 0.674, 0.7234], ["Zn", 0.6167, 0.8279, 0.8371], ["Ti", 0.5462, 0.2586, 0.8151], ["Zn", 0.9197, 0.5177, 0.8178], ["O", 0.7272, 0.5416, 0.9001], ["Ti", 0.0547, 0.4544, 0.7571], ["O", 0.8995, 0.3093, 0.9009], ["O", 0.1633, 0.6412, 0.6893], ["Zn", 0.7734, 0.2142, 0.8632], ["Zn", 0.8612, 0.3333, 0.9406], ["Zn", 0.2329, 0.0882, 0.781], ["O", 0.8803, 0.8391, 0.6988], ["Ti", 0.7226, 0.5523, 0.7851], ["O", 0.8763, 0.3948, 0.746], ["O", 0.5348, 0.5139, 0.6449], ["O", 0.8587, 0.5649, 0.693], ["O", 0.9317, 0.9416, 0.7534], ["Ti", 0.8546, 0.2132, 0.6806], ["O", 0.7307, 0.3849, 0.7963], ["O", 0.6878, 0.3479, 0.9582], ["O", 0.3366, 0.6568, 0.6426], ["Ti", 0.0207, 0.6687, 0.6717], ["O", 0.1707, 0.812, 0.9603], ["O", 0.6462, 0.842, 0.6478], ["Zn", 0.8994, 0.8495, 0.9364]]}, "structure_after_r2scan": {"lattice_angstrom": [[9.567, 5.524, 0.0], [-9.567, 5.524, 0.0], [0.0, 0.0, 46.314]], "sites_fractional": [["Ga", 0.9971, 0.5004, 0.6056], ["Ga", 0.165, 0.8311, 0.6075], ["Ga", 0.9984, 0.002, 0.6065], ["Ga", 0.1666, 0.3334, 0.6028], ["Ga", 0.3306, 0.6635, 0.6033], ["Ga", 0.3272, 0.1663, 0.605], ["Ga", 0.5005, 0.4985, 0.6066], ["Ga", 0.6631, 0.8315, 0.6067], ["Ga", 0.4919, 0.9922, 0.6081], ["Ga", 0.6633, 0.3315, 0.6053], ["Ga", 0.8348, 0.6653, 0.6058], ["Ga", 0.8294, 0.1649, 0.6052], ["N", 0.1647, 0.6666, 0.5915], ["N", 0.33, 0.9989, 0.5931], ["N", 0.1619, 0.1642, 0.5907], ["N", 0.3361, 0.4994, 0.591], ["N", 0.4991, 0.8325, 0.5919], ["N", 0.4957, 0.3309, 0.5916], ["N", 0.6678, 0.6675, 0.5928], ["N", 0.8298, 0.9969, 0.5924], ["N", 0.6586, 0.161, 0.5929], ["N", 0.8308, 0.4976, 0.5914], ["N", 0.0002, 0.8349, 0.5931], ["N", 0.9972, 0.3333, 0.5919], ["Ga", 0.1661, 0.667, 0.5497], ["Ga", 0.3332, 0.9996, 0.5505], ["Ga", 0.166, 0.1658, 0.5492], ["Ga", 0.3347, 0.5001, 0.5493], ["Ga", 0.5007, 0.8342, 0.5499], ["Ga", 0.4993, 0.3332, 0.5498], ["Ga", 0.6669, 0.667, 0.5503], ["Ga", 0.8329, 0.9992, 0.5501], ["Ga", 0.6647, 0.1654, 0.5504], ["Ga", 0.833, 0.4997, 0.5496], ["Ga", 0.0004, 0.8338, 0.5505], ["Ga", 0.9993, 0.3336, 0.5497], ["N", 0.0, 0.5, 0.5359], ["N", 0.1667, 0.8333, 0.5359], ["N", 0.0, 0.0, 0.5359], ["N", 0.1667, 0.3333, 0.5359], ["N", 0.3333, 0.6667, 0.5359], ["N", 0.3333, 0.1667, 0.5359], ["N", 0.5, 0.5, 0.5359], ["N", 0.6667, 0.8333, 0.5359], ["N", 0.5, 0.0, 0.5359], ["N", 0.6667, 0.3333, 0.5359], ["N", 0.8333, 0.6667, 0.5359], ["N", 0.8333, 0.1667, 0.5359], ["Ga", 0.0, 0.5, 0.4937], ["Ga", 0.1667, 0.8333, 0.4937], ["Ga", 0.0, 0.0, 0.4937], ["Ga", 0.1667, 0.3333, 0.4937], ["Ga", 0.3333, 0.6667, 0.4937], ["Ga", 0.3333, 0.1667, 0.4937], ["Ga", 0.5, 0.5, 0.4937], ["Ga", 0.6667, 0.8333, 0.4937], ["Ga", 0.5, 0.0, 0.4937], ["Ga", 0.6667, 0.3333, 0.4937], ["Ga", 0.8333, 0.6667, 0.4937], ["Ga", 0.8333, 0.1667, 0.4937], ["N", 0.1667, 0.6667, 0.4798], ["N", 0.3333, 1.0, 0.4798], ["N", 0.1667, 0.1667, 0.4798], ["N", 0.3333, 0.5, 0.4798], ["N", 0.5, 0.8333, 0.4798], ["N", 0.5, 0.3333, 0.4798], ["N", 0.6667, 0.6667, 0.4798], ["N", 0.8333, 1.0, 0.4798], ["N", 0.6667, 0.1667, 0.4798], ["N", 0.8333, 0.5, 0.4798], ["N", 0.0, 0.8333, 0.4798], ["N", 1.0, 0.3333, 0.4798], ["Ga", 0.1667, 0.6667, 0.4376], ["Ga", 0.3333, 1.0, 0.4376], ["Ga", 0.1667, 0.1667, 0.4376], ["Ga", 0.3333, 0.5, 0.4376], ["Ga", 0.5, 0.8333, 0.4376], ["Ga", 0.5, 0.3333, 0.4376], ["Ga", 0.6667, 0.6667, 0.4376], ["Ga", 0.8333, 1.0, 0.4376], ["Ga", 0.6667, 0.1667, 0.4376], ["Ga", 0.8333, 0.5, 0.4376], ["Ga", 0.0, 0.8333, 0.4376], ["Ga", 1.0, 0.3333, 0.4376], ["N", 0.0, 0.5, 0.4238], ["N", 0.1667, 0.8333, 0.4238], ["N", 0.0, 0.0, 0.4238], ["N", 0.1667, 0.3333, 0.4238], ["N", 0.3333, 0.6667, 0.4238], ["N", 0.3333, 0.1667, 0.4238], ["N", 0.5, 0.5, 0.4238], ["N", 0.6667, 0.8333, 0.4238], ["N", 0.5, 0.0, 0.4238], ["N", 0.6667, 0.3333, 0.4238], ["N", 0.8333, 0.6667, 0.4238], ["N", 0.8333, 0.1667, 0.4238], ["Ga", 0.0, 0.5, 0.3815], ["Ga", 0.1667, 0.8333, 0.3815], ["Ga", 0.0, 0.0, 0.3815], ["Ga", 0.1667, 0.3333, 0.3815], ["Ga", 0.3333, 0.6667, 0.3815], ["Ga", 0.3333, 0.1667, 0.3815], ["Ga", 0.5, 0.5, 0.3815], ["Ga", 0.6667, 0.8333, 0.3815], ["Ga", 0.5, 0.0, 0.3815], ["Ga", 0.6667, 0.3333, 0.3815], ["Ga", 0.8333, 0.6667, 0.3815], ["Ga", 0.8333, 0.1667, 0.3815], ["N", 0.1667, 0.6667, 0.3677], ["N", 0.3333, 1.0, 0.3677], ["N", 0.1667, 0.1667, 0.3677], ["N", 0.3333, 0.5, 0.3677], ["N", 0.5, 0.8333, 0.3677], ["N", 0.5, 0.3333, 0.3677], ["N", 0.6667, 0.6667, 0.3677], ["N", 0.8333, 1.0, 0.3677], ["N", 0.6667, 0.1667, 0.3677], ["N", 0.8333, 0.5, 0.3677], ["N", 0.0, 0.8333, 0.3677], ["N", 1.0, 0.3333, 0.3677], ["H", 0.3333, 1.0, 0.3457], ["H", 0.1667, 0.1667, 0.3457], ["H", 0.3333, 0.5, 0.3457], ["H", 0.5, 0.8333, 0.3457], ["H", 0.6667, 0.6667, 0.3457], ["H", 0.6667, 0.1667, 0.3457], ["H", 0.8333, 0.5, 0.3457], ["H", 0.0, 0.8333, 0.3457], ["H", 1.0, 0.3333, 0.3457], ["Ga", 0.0007, 0.5004, 0.0012], ["Ga", 0.1695, 0.8352, 0.999], ["Ga", 0.0006, 0.9994, 0.0011], ["Ga", 0.1676, 0.3353, 0.0012], ["Ga", 0.3339, 0.6678, 0.0014], ["Ga", 0.3362, 0.1668, 0.001], ["Ga", 0.5026, 0.5016, 0.0003], ["Ga", 0.6681, 0.8335, 0.9993], ["Ga", 0.5069, 0.0038, 0.9968], ["Ga", 0.6708, 0.3354, 0.9996], ["Ga", 0.8368, 0.6704, 0.9994], ["Ga", 0.8367, 0.1707, 0.0007], ["N", 0.1684, 0.6678, 0.0142], ["N", 0.3384, 0.0001, 0.0128], ["N", 0.1684, 0.1667, 0.0144], ["N", 0.3363, 0.502, 0.014], ["N", 0.5023, 0.8359, 0.0128], ["N", 0.503, 0.3356, 0.0134], ["N", 0.6686, 0.669, 0.0139], ["N", 0.8332, 0.9995, 0.0134], ["N", 0.6679, 0.1689, 0.014], ["N", 0.8351, 0.503, 0.0137], ["N", 0.0038, 0.8347, 0.0138], ["N", 0.0031, 0.3362, 0.0149], ["Ga", 0.1667, 0.667, 0.0562], ["Ga", 0.3345, 0.9995, 0.0553], ["Ga", 0.1669, 0.1665, 0.0563], ["Ga", 0.3339, 0.5002, 0.0562], ["Ga", 0.5008, 0.8348, 0.0555], ["Ga", 0.5008, 0.3338, 0.0559], ["Ga", 0.6672, 0.6674, 0.0559], ["Ga", 0.833, 0.9997, 0.0559], ["Ga", 0.6661, 0.1667, 0.0557], ["Ga", 0.8332, 0.5004, 0.0559], ["Ga", 0.0006, 0.8331, 0.0559], ["Ga", 0.0003, 0.3337, 0.0565], ["N", 0.0, 0.5, 0.0699], ["N", 0.1667, 0.8333, 0.0699], ["N", 0.0, 0.0, 0.0699], ["N", 0.1667, 0.3333, 0.0699], ["N", 0.3333, 0.6667, 0.0699], ["N", 0.3333, 0.1667, 0.0699], ["N", 0.5, 0.5, 0.0699], ["N", 0.6667, 0.8333, 0.0699], ["N", 0.5, 0.0, 0.0699], ["N", 0.6667, 0.3333, 0.0699], ["N", 0.8333, 0.6667, 0.0699], ["N", 0.8333, 0.1667, 0.0699], ["Ga", 0.0, 0.5, 0.1122], ["Ga", 0.1667, 0.8333, 0.1122], ["Ga", 0.0, 0.0, 0.1122], ["Ga", 0.1667, 0.3333, 0.1122], ["Ga", 0.3333, 0.6667, 0.1122], ["Ga", 0.3333, 0.1667, 0.1122], ["Ga", 0.5, 0.5, 0.1122], ["Ga", 0.6667, 0.8333, 0.1122], ["Ga", 0.5, 0.0, 0.1122], ["Ga", 0.6667, 0.3333, 0.1122], ["Ga", 0.8333, 0.6667, 0.1122], ["Ga", 0.8333, 0.1667, 0.1122], ["N", 0.1667, 0.6667, 0.126], ["N", 0.3333, 1.0, 0.126], ["N", 0.1667, 0.1667, 0.126], ["N", 0.3333, 0.5, 0.126], ["N", 0.5, 0.8333, 0.126], ["N", 0.5, 0.3333, 0.126], ["N", 0.6667, 0.6667, 0.126], ["N", 0.8333, 1.0, 0.126], ["N", 0.6667, 0.1667, 0.126], ["N", 0.8333, 0.5, 0.126], ["N", 0.0, 0.8333, 0.126], ["N", 1.0, 0.3333, 0.126], ["Ga", 0.1667, 0.6667, 0.1682], ["Ga", 0.3333, 1.0, 0.1682], ["Ga", 0.1667, 0.1667, 0.1682], ["Ga", 0.3333, 0.5, 0.1682], ["Ga", 0.5, 0.8333, 0.1682], ["Ga", 0.5, 0.3333, 0.1682], ["Ga", 0.6667, 0.6667, 0.1682], ["Ga", 0.8333, 1.0, 0.1682], ["Ga", 0.6667, 0.1667, 0.1682], ["Ga", 0.8333, 0.5, 0.1682], ["Ga", 0.0, 0.8333, 0.1682], ["Ga", 1.0, 0.3333, 0.1682], ["N", 0.0, 0.5, 0.1821], ["N", 0.1667, 0.8333, 0.1821], ["N", 0.0, 0.0, 0.1821], ["N", 0.1667, 0.3333, 0.1821], ["N", 0.3333, 0.6667, 0.1821], ["N", 0.3333, 0.1667, 0.1821], ["N", 0.5, 0.5, 0.1821], ["N", 0.6667, 0.8333, 0.1821], ["N", 0.5, 0.0, 0.1821], ["N", 0.6667, 0.3333, 0.1821], ["N", 0.8333, 0.6667, 0.1821], ["N", 0.8333, 0.1667, 0.1821], ["Ga", 0.0, 0.5, 0.2243], ["Ga", 0.1667, 0.8333, 0.2243], ["Ga", 0.0, 0.0, 0.2243], ["Ga", 0.1667, 0.3333, 0.2243], ["Ga", 0.3333, 0.6667, 0.2243], ["Ga", 0.3333, 0.1667, 0.2243], ["Ga", 0.5, 0.5, 0.2243], ["Ga", 0.6667, 0.8333, 0.2243], ["Ga", 0.5, 0.0, 0.2243], ["Ga", 0.6667, 0.3333, 0.2243], ["Ga", 0.8333, 0.6667, 0.2243], ["Ga", 0.8333, 0.1667, 0.2243], ["N", 0.1667, 0.6667, 0.2381], ["N", 0.3333, 1.0, 0.2381], ["N", 0.1667, 0.1667, 0.2381], ["N", 0.3333, 0.5, 0.2381], ["N", 0.5, 0.8333, 0.2381], ["N", 0.5, 0.3333, 0.2381], ["N", 0.6667, 0.6667, 0.2381], ["N", 0.8333, 1.0, 0.2381], ["N", 0.6667, 0.1667, 0.2381], ["N", 0.8333, 0.5, 0.2381], ["N", 0.0, 0.8333, 0.2381], ["N", 1.0, 0.3333, 0.2381], ["H", 0.3333, 1.0, 0.2602], ["H", 0.1667, 0.1667, 0.2602], ["H", 0.3333, 0.5, 0.2602], ["H", 0.5, 0.8333, 0.2602], ["H", 0.6667, 0.6667, 0.2602], ["H", 0.6667, 0.1667, 0.2602], ["H", 0.8333, 0.5, 0.2602], ["H", 0.0, 0.8333, 0.2602], ["H", 1.0, 0.3333, 0.2602], ["Ti", 0.4892, 0.6624, 0.9437], ["Ti", 0.529, 0.7157, 0.776], ["O", 0.3071, 0.9672, 0.762], ["O", 0.6284, 0.7701, 0.7385], ["O", 0.1301, 0.643, 0.9074], ["O", 0.0893, 0.099, 0.703], ["O", 0.5313, 0.0839, 0.7977], ["O", 0.3331, 0.1537, 0.8154], ["O", 0.9811, 0.6984, 0.8613], ["O", 0.1965, 0.0237, 0.863], ["Ti", 0.5843, 0.3841, 0.8761], ["Zn", 0.1516, 0.8414, 0.8459], ["O", 0.8846, 0.6338, 0.8002], ["Zn", 0.5029, 0.1676, 0.9421], ["O", 0.4182, 0.6553, 0.695], ["O", 0.6784, 0.688, 0.7897], ["Zn", 0.6831, 0.5124, 0.9422], ["O", 0.5351, 0.0233, 0.9571], ["O", 0.2637, 0.1966, 0.7497], ["O", 0.1672, 0.1888, 0.91], ["O", 0.6373, 0.608, 0.6946], ["Ti", 0.8659, 0.0405, 0.7391], ["O", 0.912, 0.3768, 0.8474], ["O", 0.2172, 0.4578, 0.7339], ["O", 0.5956, 0.2418, 0.8522], ["O", 0.1325, 0.8214, 0.7004], ["O", 0.0544, 0.9771, 0.8083], ["Zn", 0.4419, 0.5056, 0.6823], ["O", 0.6916, 0.5225, 0.8489], ["O", 0.6529, 0.828, 0.9576], ["O", 0.0077, 0.5041, 0.961], ["Ti", 0.7426, 0.7045, 0.7246], ["O", 0.1218, 0.6092, 0.7484], ["O", 0.3614, 0.0821, 0.694], ["Zn", 0.1455, 0.4704, 0.6639], ["O", 0.5885, 0.3688, 0.6956], ["O", 0.5236, 0.4064, 0.8033], ["Ti", 0.3874, 0.8978, 0.7883], ["O", 0.7485, 0.2529, 0.697], ["O", 0.5307, 0.8359, 0.8026], ["O", 0.7319, 0.5473, 0.7458], ["O", 0.3302, 0.1651, 0.9607], ["Zn", 0.3458, 0.5047, 0.8788], ["O", 0.494, 0.2394, 0.9058], ["O", 0.4138, 0.3659, 0.8669], ["O", 0.8153, 0.1552, 0.644], ["O", 0.0037, 0.0303, 0.6467], ["Zn", 0.3131, 0.1755, 0.889], ["O", 0.7135, 0.0411, 0.7546], ["O", 0.1736, 0.32, 0.962], ["Ti", 0.47, 0.7837, 0.665], ["O", 0.3912, 0.5424, 0.7856], ["O", 0.0093, 0.5169, 0.6453], ["O", 0.1561, 0.8163, 0.6474], ["Ti", 0.1527, 0.113, 0.8352], ["O", 0.449, 0.6047, 0.8429], ["Zn", 0.5613, 0.907, 0.7286], ["Zn", 0.3938, 0.1308, 0.7348], ["O", 0.0412, 0.4234, 0.7964], ["Zn", 0.0476, 0.9172, 0.7178], ["Ti", 0.8141, 0.6753, 0.8707], ["Ti", 0.1845, 0.2665, 0.7258], ["O", 0.3004, 0.325, 0.6929], ["O", 0.585, 0.2424, 0.7433], ["Ti", 0.8397, 0.9703, 0.8748], ["O", 0.8474, 0.053, 0.9098], ["O", 0.3293, 0.6593, 0.9599], ["O", 0.2688, 0.8373, 0.8169], ["Ti", 0.2969, 0.913, 0.6791], ["Zn", 0.8703, 0.8082, 0.8068], ["O", 0.5142, 0.5235, 0.9598], ["Zn", 0.6998, 0.2004, 0.7695], ["Zn", 0.4783, 0.2287, 0.6669], ["O", 0.1832, 0.3385, 0.6422], ["O", 0.8444, 0.1839, 0.9621], ["O", 0.2135, 0.3085, 0.8238], ["Zn", 0.8298, 0.9053, 0.6686], ["O", 0.8294, 0.6799, 0.9602], ["O", 0.6522, 0.3435, 0.6446], ["Ti", 0.3974, 0.4556, 0.8187], ["Ti", 0.6934, 0.5107, 0.6663], ["O", 0.4171, 0.8674, 0.6995], ["O", 0.0098, 0.216, 0.748], ["Zn", 0.0169, 0.2413, 0.8984], ["Ti", 0.1591, 0.6579, 0.9441], ["Ti", 0.1618, 0.1898, 0.6654], ["O", 0.7857, 0.8086, 0.8459], ["O", 0.9995, 0.11, 0.8567], ["Ti", 0.7242, 0.3735, 0.7204], ["O", 0.3017, 0.1684, 0.645], ["O", 0.4678, 0.6383, 0.9073], ["Ti", 0.172, 0.1698, 0.9478], ["O", 0.8504, 0.6509, 0.6455], ["O", 0.1466, 0.4129, 0.8768], ["Zn", 0.7114, 0.0229, 0.9412], ["O", 0.7982, 0.0202, 0.7002], ["O", 0.8409, 0.8197, 0.8982], ["O", 0.012, 0.0053, 0.9607], ["O", 0.4015, 0.7748, 0.7551], ["Zn", 0.0731, 0.3572, 0.8354], ["O", 0.0399, 0.2915, 0.6872], ["O", 0.6975, 0.9955, 0.8603], ["O", 0.4467, 0.9391, 0.6474], ["Zn", 0.0112, 0.4897, 0.8827], ["Ti", 0.2616, 0.6422, 0.7244], ["Zn", 0.5947, 0.8066, 0.8398], ["Ti", 0.528, 0.233, 0.8153], ["Zn", 0.9056, 0.4768, 0.8142], ["O", 0.711, 0.5276, 0.9014], ["Ti", 0.0429, 0.4204, 0.7579], ["O", 0.8674, 0.3109, 0.902], ["O", 0.154, 0.613, 0.6905], ["Zn", 0.7526, 0.2064, 0.8659], ["Zn", 0.8448, 0.3372, 0.9419], ["Zn", 0.2135, 0.0539, 0.7808], ["O", 0.8736, 0.8077, 0.6972], ["Ti", 0.71, 0.5284, 0.7859], ["O", 0.8657, 0.3676, 0.7477], ["O", 0.5353, 0.5054, 0.6457], ["O", 0.8554, 0.5418, 0.6931], ["O", 0.9128, 0.9097, 0.7495], ["Ti", 0.8536, 0.1919, 0.681], ["O", 0.7126, 0.3555, 0.7965], ["O", 0.6762, 0.3446, 0.9592], ["O", 0.3351, 0.6495, 0.643], ["Ti", 0.0171, 0.6528, 0.6723], ["O", 0.1703, 0.8119, 0.9598], ["O", 0.6463, 0.8304, 0.648], ["Zn", 0.8768, 0.8446, 0.9381]]}, "definitions": "The barrier for holes is the channel's valence edge less the insulator's, and that for electrons is the insulator's conduction edge less the channel's. By our own rule, the glass's valence edge passes over one filled level for every 20 anions, which in oxides usually puts it 0.2 to 0.7 eV under the highest, and with nitrogen can put it further. Its conduction edge passes over up to as many empty levels that are spread over fewer than ten atoms.", "run_times": ["r²SCAN and HSE06 on the channel's crystal (4 atoms): 11 s on 16 vCPUs (Intel Xeon).", "melt, quench and vibrations of the glass with PET-MAD, 6 runs (115 atoms): 2,276 to 3,147 s each on 4 vCPUs (AMD EPYC).", "r²SCAN relaxation of the glass in the DFT code, 6 runs (115 atoms): 285 to 706 s each on 16 vCPUs (AMD EPYC, Intel Xeon).", "levels of the glass in the DFT code, once with HSE06 and twice with dielectric-dependent PBE0, 6 runs (115 atoms): 351 to 687 s each on 16 vCPUs (AMD EPYC, Intel Xeon).", "melt and quench of the insulator on the channel with PET-MAD, 10 runs (297 atoms): 748 to 1,887 s each on 16 vCPUs (AMD EPYC, Intel Xeon).", "r²SCAN relaxation of the stack in the DFT code, 10 runs (387 atoms): 408 to 1,286 s each on 16 vCPUs (Intel Xeon)."]}